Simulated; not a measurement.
{"formula": "MgZr6Sb2", "space_group": "P-62m", "property": "plasma frequency and Fermi velocity", "method": {"name": "r²SCAN", "program": "The DFT code and BoltzTraP2 26.3.1", "known_error": "In our tests on 28 metals, its plasma frequencies missed the measured ones by 13% in the median and were mostly too high, most of all in the magnets Fe and FeSn, at 1.7 and 2.6 times the measured."}, "notes": ["BoltzTraP2 interpolated the bands from 108 irreducible k-points. The sums over the Fermi surface are at 300 K, without spin–orbit coupling. The plasma frequency is Drude's, unscreened. All electrons are taken to have one mean free path λ, which isn't calculated. Correlations that make electrons heavier are left out."], "values": {"plasma_frequency_eV": 2.51, "rms_fermi_velocity_1e5_m_per_s": 2.96, "resistivity_times_mean_free_path_1e-16_ohm_m2": 23.8, "lowest_plasma_frequency_eV": 1.88, "highest_plasma_frequency_eV": 3.44, "resistivity_times_mean_free_path_along_best_axis_1e-16_ohm_m2": 13.1, "resistivity_times_mean_free_path_along_worst_axis_1e-16_ohm_m2": 40.2}, "structure": {"cell": {"a": 7.75, "c": 3.931}, "sites": [["Mg", "1a", 0, 0, 0], ["Zr", "3f", 0.4092, 0, 0], ["Zr", "3g", 0.7492, 0, 0.5], ["Sb", "2d", "1/3", "2/3", 0.5]], "relaxed_in": "r²SCAN", "starting_structure": "a calculated one from the Alexandria database"}, "ground_state": {"method": "r²SCAN", "program": "dft", "energy_above_hull_meV_per_atom": 94, "magnetic_order": "none"}, "notes_on_the_results": {"notes": ["The plasma frequency is 1.88 eV in the ab plane and 3.44 along c, with a root mean square of 2.51. On their own k-mesh, these sums have 0.63 states per eV and atom at the Fermi level.", "The resistivity times λ is 40.2 × 10⁻¹⁶ Ω m² in the ab plane and 13.1 along c, with a harmonic mean of 23.8."]}, "run_times": {"this_property": ["r²SCAN single point with band energies (9 atoms, 250 k-points, bands at 49 k-points): 32 s on 4 vCPUs (Intel Xeon).", "r²SCAN single point with band energies, 2 runs (9 atoms, 250 k-points): 13 s (bands at 108 k-points) and 42 s (bands at 320 k-points) on 16 vCPUs (Intel Xeon).", "BoltzTraP2, band interpolation and Boltzmann transport, 2 runs (9 atoms, 6 bands): 3 s (49 irreducible k-points) and 3 s (108 irreducible k-points) on 4 vCPUs (Intel Xeon).", "Together these used 17 vCPU-minutes."]}}